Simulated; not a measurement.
{"material": "amorphous Ta₇₈Ti₁₇Si₅ oxide", "family": "optical oxide films and glasses", "design": {"base": "Ta", "second": "Si", "second_percent": 5, "third": "Ti", "third_percent": 17, "fourth": null, "fourth_percent": 0}, "nominal_atomic_percent": {"O": 70.5, "Si": 1.47, "Ta": 23.01, "Ti": 5.01}, "method": "One cell of this glass, which learned potentials quenched from the melt and DFT then relaxed. One cell's values scatter about the glass's. Springs kept the hot anions from pairing. So fast a quench leaves more disorder than a real glass has, and the composition may really crystallise or unmix. VASP then calculated the cells in r²SCAN+rVV10 at one k-point, without spin. A cell counts as relaxed if no force is over 0.15 eV/Å. A learned potential proposes how the ions follow a strain or a field, and directions in which it slides are pinned. That can leave one cell's modulus a fifth too high. The moduli are Voigt's averages, an upper bound. Neighbours are counted within 1.32 times the cation's usual distance to its three nearest anions, and their means are over the cations. The mean bond length averages each kind of bond's median. The formation energy is from the elements' crystals and molecules, whose runs had their own cutoff and k-meshes, with no correction. The electrons' responses are plain r²SCAN's. The spectrum is of independent electrons on a finer mesh, with the empty bands raised by HSE06's shift. Tauc's line is fitted where α is 30,000 to 200,000 per cm, and no gap is given where it ends well below the cells' lowest transitions. The index is at 633 nm, from ε∞ in a finite field, with that spectrum's dispersion.", "check_against_measurements": {"summary": "Against measurements on dense films and bulk glasses of oxides and oxynitrides, this method's mean error, and its root-mean-square error in a change, were: density 1% low and 5% (45 cases); Young's modulus 18% low and 21% (29 cases); index 1% high and 3% (34 cases); dielectric constant κ 3% low and 37% (76 cases); Tauc gap 13% low and 23% (31 cases, and 1 with no value). Over amorphous materials of all sorts, they were 1% high and 2% for 50 bond lengths, and 1% high and 13% for 53 coordination numbers. No formation energy or thermal conductivity was compared.", "properties": {"density": {"bar": "met", "least_change_taken_as_resolved": "12%"}, "Young's modulus": {"bar": "missed, with an error in a change of 21% (23% among films), against a bar of 11% and 64% for predicting no change", "least_change_taken_as_resolved": "26%"}, "refractive index": {"bar": "missed, with an error in a change of 4.1% among films, against a bar of 3.5% and 19% for predicting no change", "least_change_taken_as_resolved": "7%"}, "dielectric constant κ": {"bar": "missed, with an error in a change of 37% (45% among films), against a bar of 15% and 90% for predicting no change", "least_change_taken_as_resolved": "57%"}, "Tauc gap": {"bar": "missed, with an error in a change of 23%, against a bar of 9% and 39% for predicting no change", "least_change_taken_as_resolved": "26%"}, "mean bond length": {"bar": "missed, with an error in a change of 2.7% among films, against a bar of 2% and 22% for predicting no change", "least_change_taken_as_resolved": "4%"}, "mean coordination number": {"bar": "missed, with an error in a change of 13% (15% among films), against a bar of 10% and 69% for predicting no change", "least_change_taken_as_resolved": "17%"}}}, "atoms_in_the_cell": {"O": 72, "Si": 1, "Ta": 24, "Ti": 5}, "density_g_per_cm3": 6.7, "youngs_modulus_gpa": 97.255, "mean_coordination": 5.467, "mean_bond_length_angstrom": 1.936, "formation_energy_ev_per_atom": -3.04, "bulk_modulus_gpa": 72.833, "shear_modulus_gpa": 38.066, "failures": [], "structure_from_the_learned_potential": {"cubic_cell_side_angstrom": 11.323, "positions_angstrom": {"O": [[8.786, 2.543, 4.448], [4.191, 8.821, 1.501], [6.841, 6.708, 1.594], [10.647, 2.122, 10.616], [8.438, 3.81, 11.297], [5.129, 2.909, 9.587], [8.974, 4.329, 7.161], [7.134, 6.826, 4.961], [4.745, 4.775, 3.836], [8.033, 9.413, 0.873], [1.509, 9.851, 8.603], [5.077, 0.368, 5.993], [1.767, 7.232, 9.452], [0.204, 8.865, 11.128], [2.224, 0.422, 5.009], [6.524, 10.57, 8.846], [0.243, 7.025, 4.548], [5.385, 2.112, 3.626], [1.088, 6.443, 0.525], [9.475, 6.621, 11.064], [10.65, 8.088, 8.92], [3.685, 9.436, 9.572], [2.423, 6.72, 3.026], [10.514, 10.97, 7.804], [10.86, 1.028, 5.497], [10.453, 10.649, 1.597], [9.177, 5.324, 2.074], [8.196, 11.086, 6.317], [5.853, 10.789, 11.139], [4.129, 0.685, 9.024], [1.707, 7.704, 6.764], [6.251, 9.253, 6.237], [4.941, 7.333, 3.56], [4.457, 7.171, 8.412], [6.541, 4.254, 1.87], [2.439, 9.12, 4.661], [11.242, 5.168, 9.351], [2.418, 4.076, 8.946], [0.451, 4.9, 2.754], [5.831, 8.293, 10.589], [9.868, 7.87, 2.673], [2.613, 3.585, 2.237], [6.903, 6.025, 7.498], [10.714, 8.993, 5.949], [9.339, 5.391, 4.76], [4.426, 3.362, 6.878], [9.513, 10.918, 3.912], [7.71, 8.17, 9.055], [1.001, 3.849, 0.345], [6.595, 1.478, 8.007], [4.711, 9.73, 4.03], [5.549, 1.858, 0.539], [0.598, 11.2, 10.417], [2.234, 1.793, 7.263], [1.727, 9.29, 2.158], [10.294, 2.403, 1.848], [10.827, 6.417, 6.912], [11.169, 2.892, 8.288], [7.563, 9.327, 3.583], [3.528, 9.645, 7.013], [6.754, 5.711, 10.34], [0.446, 2.325, 3.756], [0.476, 3.85, 6.013], [7.811, 1.203, 10.487], [2.824, 10.654, 0.099], [2.919, 3.012, 4.862], [8.056, 1.502, 1.966], [6.595, 3.965, 5.454], [2.115, 1.77, 9.886], [1.363, 0.923, 1.528], [9.169, 10.216, 10.014], [4.01, 5.686, 1.217]], "Si": [[0.259, 7.582, 6.058]], "Ta": [[2.832, 8.217, 8.244], [6.276, 6.919, 9.045], [7.726, 5.256, 5.946], [10.916, 9.903, 9.359], [6.35, 2.401, 2.063], [1.009, 2.665, 1.937], [9.992, 10.761, 6.038], [2.152, 5.43, 1.7], [9.073, 2.134, 0.22], [8.069, 5.671, 0.587], [9.08, 9.507, 2.4], [3.229, 8.436, 3.137], [7.376, 9.606, 10.302], [0.917, 10.379, 0.911], [3.597, 10.564, 5.44], [0.879, 3.181, 9.827], [10.776, 4.573, 7.405], [5.948, 1.192, 9.812], [10.386, 6.037, 3.388], [6.266, 8.478, 4.59], [9.901, 1.527, 3.626], [3.622, 2.706, 8.398], [0.023, 6.905, 10.293], [1.48, 2.171, 5.596]], "Ti": [[4.784, 3.38, 4.929], [5.379, 5.798, 2.403], [6.51, 11.228, 7.054], [2.501, 11.113, 9.658], [4.512, 9.531, 11.236]]}}, "structure_relaxed_by_dft": {"cubic_cell_side_angstrom": 11.261, "positions_angstrom": {"O": [[8.712, 2.584, 4.406], [4.128, 8.695, 1.48], [6.824, 6.685, 1.614], [10.631, 2.134, 10.566], [8.38, 3.731, 11.251], [5.118, 2.924, 9.563], [8.902, 4.243, 7.127], [7.117, 6.789, 4.91], [4.702, 4.728, 3.795], [7.999, 9.335, 0.846], [1.502, 9.818, 8.548], [5.033, 0.436, 5.93], [1.765, 7.219, 9.435], [0.168, 8.83, 11.071], [2.167, 0.41, 4.939], [6.462, 10.529, 8.799], [0.278, 6.984, 4.516], [5.335, 2.047, 3.607], [1.042, 6.434, 0.568], [9.418, 6.562, 10.991], [10.578, 8.06, 8.849], [3.674, 9.398, 9.52], [2.414, 6.638, 3.022], [10.457, 10.97, 7.756], [10.777, 1.057, 5.478], [10.35, 10.681, 1.559], [9.166, 5.274, 2.05], [8.121, 11.021, 6.263], [5.807, 10.729, 11.107], [4.128, 0.693, 8.978], [1.699, 7.642, 6.74], [6.146, 9.201, 6.203], [4.888, 7.28, 3.577], [4.439, 7.112, 8.335], [6.541, 4.236, 1.86], [2.404, 9.05, 4.681], [11.191, 5.134, 9.302], [2.427, 4.085, 8.884], [0.494, 4.823, 2.747], [5.786, 8.236, 10.518], [9.838, 7.842, 2.658], [2.668, 3.541, 2.218], [6.882, 5.987, 7.44], [10.642, 8.94, 5.93], [9.321, 5.344, 4.725], [4.411, 3.354, 6.83], [9.484, 10.853, 3.904], [7.689, 8.124, 8.996], [1.062, 3.865, 0.351], [6.577, 1.499, 7.967], [4.658, 9.706, 3.955], [5.529, 1.837, 0.567], [0.599, 11.174, 10.366], [2.263, 1.748, 7.225], [1.667, 9.234, 2.185], [10.259, 2.432, 1.837], [10.727, 6.385, 6.872], [11.14, 2.849, 8.225], [7.496, 9.318, 3.542], [3.506, 9.627, 6.987], [6.721, 5.643, 10.286], [0.44, 2.31, 3.744], [0.487, 3.848, 5.97], [7.773, 1.143, 10.456], [2.798, 10.589, 0.116], [2.88, 2.983, 4.827], [8.044, 1.45, 1.998], [6.548, 3.919, 5.39], [2.139, 1.78, 9.841], [1.372, 0.903, 1.563], [9.115, 10.198, 9.944], [4.02, 5.653, 1.165]], "Si": [[0.253, 7.538, 6.027]], "Ta": [[2.835, 8.176, 8.197], [6.25, 6.871, 8.994], [7.695, 5.199, 5.894], [10.854, 9.879, 9.283], [6.339, 2.376, 2.088], [1.036, 2.665, 1.954], [9.92, 10.704, 5.99], [2.169, 5.378, 1.659], [9.057, 2.072, 0.237], [8.009, 5.606, 0.59], [9.028, 9.471, 2.387], [3.174, 8.375, 3.135], [7.335, 9.562, 10.234], [0.898, 10.343, 0.92], [3.569, 10.524, 5.395], [0.886, 3.195, 9.773], [10.702, 4.544, 7.367], [5.921, 1.198, 9.794], [10.37, 5.995, 3.353], [6.217, 8.432, 4.553], [9.823, 1.541, 3.591], [3.621, 2.703, 8.364], [0.01, 6.901, 10.25], [1.44, 2.146, 5.59]], "Ti": [[4.731, 3.332, 4.898], [5.353, 5.771, 2.397], [6.446, 11.216, 7.011], [2.482, 11.068, 9.607], [4.478, 9.464, 11.191]]}}, "run_times": ["melt and quench on the learned potential PET-MAD-S 1.6 (with VASP's single points, to correct its pressure), 6 runs (98 to 102 atoms): 4,480 to 5,331 s each on 4 vCPUs (AMD EPYC, Intel Xeon).", "r²SCAN+rVV10 relaxation in VASP, 6 runs (98 to 102 atoms): 539 to 2,917 s each on 16 vCPUs (AMD EPYC, Intel Xeon).", "r²SCAN response to a field in VASP, 4 runs (98 to 102 atoms): 1,662 to 3,393 s each on 16 vCPUs (AMD EPYC, Intel Xeon).", "r²SCAN+rVV10 force constants in VASP, 4 runs (98 to 102 atoms): 557 to 1,284 s each on 16 vCPUs (AMD EPYC, Intel Xeon).", "r²SCAN+rVV10 elastic constants in VASP, 6 runs (98 to 102 atoms): 967 to 2,446 s each on 16 vCPUs (AMD EPYC, Intel Xeon).", "HSE06 levels in VASP, 4 runs (98 to 102 atoms): 180 to 473 s each on 16 vCPUs (AMD EPYC, Intel Xeon).", "r²SCAN optical spectrum in VASP, 4 runs (98 to 102 atoms): 637 to 1,146 s each on 16 vCPUs (AMD EPYC, Intel Xeon)."]}